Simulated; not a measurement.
{"formula": "SiSeS", "space_group": "C2/m", "property": "point defect", "of": {"defect": "F on Se's site"}, "method": {"name": "r²SCAN+rVV10 supercell at one k-point, searched from several starting structures in PBEsol, corrected for its size, and set against HSE06's band edges", "program": "VASP 6.6.1, with our DFT code for the band edges and the permittivity, and pydefect 0.10.1 for the correction", "known_error": "Twenty donors' levels were 0.15 eV from measured ones on average, but the seven deeper than 0.1 eV were 0.4 off and the worst 1.4; formation energies were 0.5 eV off for Schottky and Frenkel pairs, nearly all in halides, and a like calculation of neutral oxygen vacancies was 0.8 eV off."}, "notes": ["Charges from +1 to −1 were calculated, in a supercell of 48 atoms whose images lie 11.4 Å apart. There, at one mean-value k-point, away from Γ, VASP relaxed eleven defect structures with PBEsol, and then, with r²SCAN+rVV10, the best at each charge that the defect held. A relaxation stops, often at its first step in the second functional, once it is predicted to gain under 4 meV more in the first or 8 meV in the second, and that gain is counted. One that runs out of steps may have up to 50 meV left. The size correction (after Kumagai and Oba) uses a static permittivity of 3.7 to 8.4 by axis.", "F₂ is taken as no richer than at 1000 K and 1 bar, and all else is at 0 K.", "The remaining notes are on the crystal's structure and ground state.", "The gap in r²SCAN+rVV10 is typically 20 to 30% too narrow, by our tests."], "caution": "Some of these results are doubtful; see the notes after them.", "values": {"host_band_gap_eV": 3.14, "stable_charges": [1, 0, -1], "transition_levels": [{"charges": "+1/0", "above_valence_band_eV": 1.54, "below_conduction_band_eV": 1.6}, {"charges": "0/-1", "above_valence_band_eV": 2.4, "below_conduction_band_eV": 0.74}], "formation_energy_with_fermi_level_at_valence_band_top_eV": {"+1": 0.47, "0": 2.01, "-1": 4.41}, "formation_energy_with_fermi_level_in_mid_gap_eV": 2.01, "growth_for_these_energies": {"favours_the_defect": "most", "chemical_potentials_from_elements_at_0_K_eV": {"F": -4.25, "Se": -0.76}, "in_equilibrium_with": ["the phases into which the crystal would decompose, in its place", "elemental Si", "solid SiSe₂ (structure by analogy)", "solid SiF₄ from the Materials Project"]}, "unpaired_electrons": {"+1": 0, "0": 1, "-1": 0}, "capture_of_a_carrier": {"charge_before": 1, "captures": "electron", "zero_phonon_line_eV": 1.6, "relaxation_energy_eV": 0.83, "mean_phonon_energy_meV": 22, "huang_rhys_factor": 37.6, "classical_barrier_to_nonradiative_capture_eV": 0.18, "emission_peak_if_radiative_eV": 0.77, "emission_width_at_300_K_eV": 0.5}}, "structure": {"cell": {"a": 11.296, "b": 5.684, "c": 5.688, "beta": 120.38}, "sites": [["Si", "4g", 0, 0.2439, 0], ["Se", "4i", 0.3734, 0, 0.6543], ["S", "4i", 0.1137, 0, 0.9046]], "relaxed_in": "r²SCAN+rVV10", "starting_structure": "a calculated one from the Open Quantum Materials Database"}, "ground_state": {"method": "r²SCAN+rVV10", "program": "our DFT code", "energy_above_hull_meV_per_atom": 15, "magnetic_order": "none"}, "notes_on_the_results": {"notes": ["Aligned by the mean electrostatic potential, HSE06's valence-band top lies 0.38 eV below r²SCAN+rVV10's, and its conduction-band bottom 0.28 eV above r²SCAN+rVV10's, whose gap is 2.49 eV with the supercell's settings. Unless it is said below, a deep level stays put while those edges move, so its depth changes by that edge's shift.", "At a charge of +1, it has 1 Si at 1.60 Å, where Se had 2 Si at 2.28 Å (of which 1 Si is now 3.44 Å away), and lies 0.5 Å off the site, and one Si atom has moved 1.5 Å away from the defect's site. At a charge of 0, with one unpaired electron and 46% of the atoms' spin on one Si, it has 1 Si at 1.59 Å, where Se had 2 Si at 2.28 Å (of which 1 Si is now 3.61 Å away), and lies 0.6 Å off the site, and one Si atom has moved 1.3 Å away from the defect's site. At a charge of −1, it has 1 Si at 1.61 Å, where Se had 2 Si at 2.28 Å (of which 1 Si is now 3.95 Å away), and lies 0.7 Å off the site, and one Si atom has moved 1.6 Å away from the defect's site.", "These energies put the crystal 15 meV per atom above its competing phases of other formulas, which is within the functional's error, so it is taken as level with them, which narrows the chemical potentials' range or fixes them.", "At a charge of +1 the defect can capture an electron from the conduction-band bottom, which frees 1.60 eV. The atoms then move, by 10.6 amu^½ Å in mass-weighted distance, and give 0.83 eV to phonons, so the emission peaks at 0.77 eV. Of that relaxation, 0.06 eV is the correction for the cell's size, mostly for the ions' polarisation beyond it. The motion and its forces are only those within the cell. By the forces that set off that motion, the phonons' mean energy is 22 meV, and so the Huang–Rhys factor is 38. That makes the band 0.32 eV wide at half its height in the cold, and 0.50 eV at 300 K. The two states' parabolas cross 0.18 eV up, which is the classical barrier to capture without light. Any error in HSE06's gap passes into these energies. Stiff modes rule the phonons' mean energy, so the Huang–Rhys factor is a lower bound. In our tests in GaN, this method's emission peaks were 0.15 to 0.9 eV too low.", "Only the nearest neighbours are listed, so longer bonds may be left out. HSE06 often makes so wide a gap too narrow, by a few tenths of an eV or, in the widest, by over 2 eV, so levels may lie further from one edge or both than is given, and one just inside the true gap may be missed. The edges' error also passes into the formation energies of charged states, and of those with a shallow or localised carrier."]}, "run_times": {"this_property": ["Our DFT code, r²SCAN single point, 2 runs (6 atoms): 7 s (60 k-points) and 10 s (245 k-points) on 4 vCPUs (AMD EPYC).", "Our DFT code, r²SCAN single point with band energies, 4 runs (6 atoms): from 6 s (60 k-points, bands at 15 k-points) to 10 s (60 k-points, bands at 118 k-points) on 4 vCPUs (AMD EPYC), summing to 30 s.", "Our DFT code, HSE06 single point with band energies, 2 runs (6 atoms, 60 k-points): 33 s (bands at 3 k-points) and 37 s (bands at 1 k-point) on 16 vCPUs (AMD EPYC).", "Our DFT code, r²SCAN DFPT Γ-point phonons, permittivity and Born charges with their ground state (6 atoms, 120 k-points, further k-points of its own for the field's response): 21 s on 16 vCPUs (AMD EPYC).", "pydefect, finite-size charge corrections, 11 runs: 2 to 3 s each on 4 vCPUs (AMD EPYC), summing to 28 s.", "Its runs, timed or not, include those on the perfect crystal, and any on an element, but not those behind its hull of competing phases."]}}